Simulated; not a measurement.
{"material": "amorphous Ga₀.₅Y₀.₅O₀.₉₁N₀.₃₉ on 4H-SiC", "family": "amorphous insulators on GaN and silicon carbide", "design": {"channel": "4H-SiC", "host": "Ga", "guest": "Y", "share": 0.5, "nitrogen": 0.3}, "what": "one periodic stack of amorphous Ga₀.₅Y₀.₅O₀.₉₁N₀.₃₉ and 4H-SiC(0001), with two interfaces", "formula": "Ga24Y24C120H24N22O51Si120", "method": "Quenched from the melt with the learned potential PET-MAD, and partly relaxed in r²SCAN with the channel's inner planes held. The barriers use this stack's line-up, HSE06 edges for the channel, and dielectric-dependent PBE0 edges for the vibrating glass. The channel is two mirrored halves, whose backs are capped with hydrogen and face each other across a gap.", "check_against_measurements": {"summary": "Barriers for holes were compared with 18 photoemission values from three groups, mostly of simple oxides on GaN. A change of insulator within one group's values was 0.63 eV off, against 1.03 eV for predicting no change, but among the metal oxides alone it was hardly better than predicting no change. Barriers for electrons failed the same check (1.6 eV off, no better than no change), and oxynitrides, the interface's own dipole and the other properties are unchecked.", "properties": {"barrier for holes": {"bar": "missed, with an error in a change of 0.63 eV, where 0.5 was allowed and predicting no change gives 1.03", "least_change_taken_as_resolved": "0.65 eV"}}, "failed": {"barrier for electrons": "an error in a change of 1.63 eV, against a bar of 0.50 and 1.60 for predicting no change"}}, "known_limit": "Against 12 measured cases on GaN and SiC, ten of this method's conduction edges were within about 0.8 eV, as often high as low. MgO's was about 3 eV too low, and that of an oxide of Al and Ti 1.5 eV too high. So a change in the barrier for electrons between insulators was no better than predicting none.", "caveats": ["By our own rule, a cell is partly crystallised if its cations' strongest Bragg peak is over half a perfect crystal's. Glassy ones have 0.15 to 0.4 of it, and some lie between.", "The hybrid's gaps of these glasses can miss those of real films by about 2 eV either way. Silica's is 9.9 eV against a measured 8.9 (Afanas'ev and Stesmans, 2000), and MgO's barriers on GaN are 2.3 eV for holes and 0.1 for electrons, against a measured 1.2 and 2.8 (Supardan and colleagues, 2019)."], "quench_ps": 13.8, "partly_crystallised": false, "strongest_bragg_peak_of_the_cations": 0.167, "barriers_ev": {"electrons": 0.0, "holes": 0.677}, "r2scan_gap_at_one_k_point_ev": 1.157, "largest_force_left_ev_angstrom": 2.06, "structure_from_learned_potential": {"lattice_angstrom": [[9.228, 5.328, 0.0], [-9.228, 5.328, 0.0], [0.0, 0.0, 46.552]], "sites_fractional": [["Si", 0.9971, 0.4991, 0.5904], ["Si", 0.1612, 0.8301, 0.5887], ["Si", 0.9985, 0.9979, 0.5908], ["Si", 0.1643, 0.3305, 0.5894], ["Si", 0.3328, 0.6669, 0.5902], ["Si", 0.3321, 0.1658, 0.5878], ["Si", 0.5053, 0.5005, 0.5874], ["Si", 0.6622, 0.8349, 0.5889], ["Si", 0.4938, 0.9998, 0.5889], ["Si", 0.664, 0.3335, 0.5886], ["Si", 0.8293, 0.6695, 0.5909], ["Si", 0.8321, 0.1661, 0.5888], ["C", 0.1652, 0.6647, 0.5759], ["C", 0.3277, 0.9963, 0.5743], ["C", 0.1628, 0.1642, 0.5756], ["C", 0.3334, 0.4992, 0.5762], ["C", 0.4957, 0.8334, 0.5752], ["C", 0.4992, 0.333, 0.5737], ["C", 0.6664, 0.6698, 0.5746], ["C", 0.8341, 0.0004, 0.5759], ["C", 0.6656, 0.166, 0.5751], ["C", 0.8322, 0.5027, 0.5762], ["C", 0.9968, 0.8331, 0.5758], ["C", 0.999, 0.3333, 0.5756], ["Si", 0.1666, 0.6664, 0.5353], ["Si", 0.3324, 0.9994, 0.5345], ["Si", 0.1659, 0.1658, 0.535], ["Si", 0.3333, 0.5001, 0.5352], ["Si", 0.4988, 0.8332, 0.535], ["Si", 0.4998, 0.3329, 0.5342], ["Si", 0.6671, 0.6673, 0.5347], ["Si", 0.8339, 0.0001, 0.5352], ["Si", 0.6666, 0.1665, 0.5349], ["Si", 0.8333, 0.5009, 0.5355], ["Si", 0.9991, 0.8333, 0.5352], ["Si", 0.9996, 0.3334, 0.5351], ["C", 0.1667, 0.5, 0.5212], ["C", 0.3333, 0.8333, 0.5212], ["C", 0.1667, 1.0, 0.5212], ["C", 0.3333, 0.3333, 0.5212], ["C", 0.5, 0.6667, 0.5212], ["C", 0.5, 0.1667, 0.5212], ["C", 0.6667, 0.5, 0.5212], ["C", 0.8333, 0.8333, 0.5212], ["C", 0.6667, 1.0, 0.5212], ["C", 0.8333, 0.3333, 0.5212], ["C", 0.0, 0.6667, 0.5212], ["C", 0.0, 0.1667, 0.5212], ["Si", 0.1667, 0.5, 0.4805], ["Si", 0.3333, 0.8333, 0.4805], ["Si", 0.1667, 1.0, 0.4805], ["Si", 0.3333, 0.3333, 0.4805], ["Si", 0.5, 0.6667, 0.4805], ["Si", 0.5, 0.1667, 0.4805], ["Si", 0.6667, 0.5, 0.4805], ["Si", 0.8333, 0.8333, 0.4805], ["Si", 0.6667, 1.0, 0.4805], ["Si", 0.8333, 0.3333, 0.4805], ["Si", 0.0, 0.6667, 0.4805], ["Si", 0.0, 0.1667, 0.4805], ["C", 0.1667, 0.6667, 0.467], ["C", 0.3333, 0.0, 0.467], ["C", 0.1667, 0.1667, 0.467], ["C", 0.3333, 0.5, 0.467], ["C", 0.5, 0.8333, 0.467], ["C", 0.5, 0.3333, 0.467], ["C", 0.6667, 0.6667, 0.467], ["C", 0.8333, 0.0, 0.467], ["C", 0.6667, 0.1667, 0.467], ["C", 0.8333, 0.5, 0.467], ["C", 0.0, 0.8333, 0.467], ["C", 0.0, 0.3333, 0.467], ["Si", 0.1667, 0.6667, 0.4264], ["Si", 0.3333, 0.0, 0.4264], ["Si", 0.1667, 0.1667, 0.4264], ["Si", 0.3333, 0.5, 0.4264], ["Si", 0.5, 0.8333, 0.4264], ["Si", 0.5, 0.3333, 0.4264], ["Si", 0.6667, 0.6667, 0.4264], ["Si", 0.8333, 0.0, 0.4264], ["Si", 0.6667, 0.1667, 0.4264], ["Si", 0.8333, 0.5, 0.4264], ["Si", 0.0, 0.8333, 0.4264], ["Si", 0.0, 0.3333, 0.4264], ["C", 1.0, 0.5, 0.413], ["C", 0.1667, 0.8333, 0.413], ["C", 0.0, 0.0, 0.413], ["C", 0.1667, 0.3333, 0.413], ["C", 0.3333, 0.6667, 0.413], ["C", 0.3333, 0.1667, 0.413], ["C", 0.5, 0.5, 0.413], ["C", 0.6667, 0.8333, 0.413], ["C", 0.5, 1.0, 0.413], ["C", 0.6667, 0.3333, 0.413], ["C", 0.8333, 0.6667, 0.413], ["C", 0.8333, 0.1667, 0.413], ["Si", 1.0, 0.5, 0.3723], ["Si", 0.1667, 0.8333, 0.3723], ["Si", 0.0, 0.0, 0.3723], ["Si", 0.1667, 0.3333, 0.3723], ["Si", 0.3333, 0.6667, 0.3723], ["Si", 0.3333, 0.1667, 0.3723], ["Si", 0.5, 0.5, 0.3723], ["Si", 0.6667, 0.8333, 0.3723], ["Si", 0.5, 1.0, 0.3723], ["Si", 0.6667, 0.3333, 0.3723], ["Si", 0.8333, 0.6667, 0.3723], ["Si", 0.8333, 0.1667, 0.3723], ["C", 0.1667, 0.6667, 0.3588], ["C", 0.3333, 0.0, 0.3588], ["C", 0.1667, 0.1667, 0.3588], ["C", 0.3333, 0.5, 0.3588], ["C", 0.5, 0.8333, 0.3588], ["C", 0.5, 0.3333, 0.3588], ["C", 0.6667, 0.6667, 0.3588], ["C", 0.8333, 0.0, 0.3588], ["C", 0.6667, 0.1667, 0.3588], ["C", 0.8333, 0.5, 0.3588], ["C", 0.0, 0.8333, 0.3588], ["C", 0.0, 0.3333, 0.3588], ["H", 0.1667, 0.6667, 0.3358], ["H", 0.3333, 0.0, 0.3358], ["H", 0.1667, 0.1667, 0.3358], ["H", 0.3333, 0.5, 0.3358], ["H", 0.5, 0.8333, 0.3358], ["H", 0.5, 0.3333, 0.3358], ["H", 0.6667, 0.6667, 0.3358], ["H", 0.8333, 0.0, 0.3358], ["H", 0.6667, 0.1667, 0.3358], ["H", 0.8333, 0.5, 0.3358], ["H", 0.0, 0.8333, 0.3358], ["H", 0.0, 0.3333, 0.3358], ["Si", 0.0007, 0.5047, 0.001], ["Si", 0.1645, 0.83, 0.0006], ["Si", 0.0086, 0.0049, 0.9989], ["Si", 0.1719, 0.3379, 0.9957], ["Si", 0.3299, 0.6673, 0.0003], ["Si", 0.3402, 0.182, 0.9971], ["Si", 0.5028, 0.5114, 0.998], ["Si", 0.6684, 0.844, 0.9975], ["Si", 0.499, 0.9995, 0.0076], ["Si", 0.6695, 0.3404, 0.9987], ["Si", 0.8362, 0.6698, 0.0001], ["Si", 0.8479, 0.172, 0.9988], ["C", 0.1681, 0.6691, 0.0152], ["C", 0.3329, 0.0045, 0.0123], ["C", 0.1709, 0.1732, 0.0127], ["C", 0.3341, 0.5022, 0.0129], ["C", 0.4995, 0.8335, 0.0146], ["C", 0.5055, 0.3435, 0.0127], ["C", 0.67, 0.6752, 0.0123], ["C", 0.8384, 0.0036, 0.0129], ["C", 0.6705, 0.1679, 0.0118], ["C", 0.8324, 0.5019, 0.0146], ["C", 0.0025, 0.8361, 0.0141], ["C", 0.0064, 0.3388, 0.0127], ["Si", 0.1662, 0.6663, 0.0546], ["Si", 0.332, 0.0008, 0.0542], ["Si", 0.1676, 0.1688, 0.053], ["Si", 0.3328, 0.4991, 0.0533], ["Si", 0.5, 0.8323, 0.0549], ["Si", 0.5009, 0.3363, 0.0532], ["Si", 0.6673, 0.6681, 0.0531], ["Si", 0.8347, 0.0003, 0.0533], ["Si", 0.6683, 0.1675, 0.0541], ["Si", 0.8329, 0.5005, 0.0543], ["Si", 1.0, 0.8337, 0.054], ["Si", 0.0021, 0.3343, 0.0534], ["C", 0.1667, 0.5, 0.0675], ["C", 0.3333, 0.8333, 0.0675], ["C", 0.1667, 1.0, 0.0675], ["C", 0.3333, 0.3333, 0.0675], ["C", 0.5, 0.6667, 0.0675], ["C", 0.5, 0.1667, 0.0675], ["C", 0.6667, 0.5, 0.0675], ["C", 0.8333, 0.8333, 0.0675], ["C", 0.6667, 1.0, 0.0675], ["C", 0.8333, 0.3333, 0.0675], ["C", 0.0, 0.6667, 0.0675], ["C", 0.0, 0.1667, 0.0675], ["Si", 0.1667, 0.5, 0.1082], ["Si", 0.3333, 0.8333, 0.1082], ["Si", 0.1667, 1.0, 0.1082], ["Si", 0.3333, 0.3333, 0.1082], ["Si", 0.5, 0.6667, 0.1082], ["Si", 0.5, 0.1667, 0.1082], ["Si", 0.6667, 0.5, 0.1082], ["Si", 0.8333, 0.8333, 0.1082], ["Si", 0.6667, 1.0, 0.1082], ["Si", 0.8333, 0.3333, 0.1082], ["Si", 0.0, 0.6667, 0.1082], ["Si", 0.0, 0.1667, 0.1082], ["C", 0.1667, 0.6667, 0.1217], ["C", 0.3333, 0.0, 0.1217], ["C", 0.1667, 0.1667, 0.1217], ["C", 0.3333, 0.5, 0.1217], ["C", 0.5, 0.8333, 0.1217], ["C", 0.5, 0.3333, 0.1217], ["C", 0.6667, 0.6667, 0.1217], ["C", 0.8333, 0.0, 0.1217], ["C", 0.6667, 0.1667, 0.1217], ["C", 0.8333, 0.5, 0.1217], ["C", 0.0, 0.8333, 0.1217], ["C", 0.0, 0.3333, 0.1217], ["Si", 0.1667, 0.6667, 0.1623], ["Si", 0.3333, 0.0, 0.1623], ["Si", 0.1667, 0.1667, 0.1623], ["Si", 0.3333, 0.5, 0.1623], ["Si", 0.5, 0.8333, 0.1623], ["Si", 0.5, 0.3333, 0.1623], ["Si", 0.6667, 0.6667, 0.1623], ["Si", 0.8333, 0.0, 0.1623], ["Si", 0.6667, 0.1667, 0.1623], ["Si", 0.8333, 0.5, 0.1623], ["Si", 0.0, 0.8333, 0.1623], ["Si", 0.0, 0.3333, 0.1623], ["C", 1.0, 0.5, 0.1757], ["C", 0.1667, 0.8333, 0.1757], ["C", 0.0, 0.0, 0.1757], ["C", 0.1667, 0.3333, 0.1757], ["C", 0.3333, 0.6667, 0.1757], ["C", 0.3333, 0.1667, 0.1757], ["C", 0.5, 0.5, 0.1757], ["C", 0.6667, 0.8333, 0.1757], ["C", 0.5, 1.0, 0.1757], ["C", 0.6667, 0.3333, 0.1757], ["C", 0.8333, 0.6667, 0.1757], ["C", 0.8333, 0.1667, 0.1757], ["Si", 1.0, 0.5, 0.2163], ["Si", 0.1667, 0.8333, 0.2163], ["Si", 0.0, 0.0, 0.2163], ["Si", 0.1667, 0.3333, 0.2163], ["Si", 0.3333, 0.6667, 0.2163], ["Si", 0.3333, 0.1667, 0.2163], ["Si", 0.5, 0.5, 0.2163], ["Si", 0.6667, 0.8333, 0.2163], ["Si", 0.5, 1.0, 0.2163], ["Si", 0.6667, 0.3333, 0.2163], ["Si", 0.8333, 0.6667, 0.2163], ["Si", 0.8333, 0.1667, 0.2163], ["C", 0.1667, 0.6667, 0.2299], ["C", 0.3333, 0.0, 0.2299], ["C", 0.1667, 0.1667, 0.2299], ["C", 0.3333, 0.5, 0.2299], ["C", 0.5, 0.8333, 0.2299], ["C", 0.5, 0.3333, 0.2299], ["C", 0.6667, 0.6667, 0.2299], ["C", 0.8333, 0.0, 0.2299], ["C", 0.6667, 0.1667, 0.2299], ["C", 0.8333, 0.5, 0.2299], ["C", 0.0, 0.8333, 0.2299], ["C", 0.0, 0.3333, 0.2299], ["H", 0.1667, 0.6667, 0.2529], ["H", 0.3333, 0.0, 0.2529], ["H", 0.1667, 0.1667, 0.2529], ["H", 0.3333, 0.5, 0.2529], ["H", 0.5, 0.8333, 0.2529], ["H", 0.5, 0.3333, 0.2529], ["H", 0.6667, 0.6667, 0.2529], ["H", 0.8333, 0.0, 0.2529], ["H", 0.6667, 0.1667, 0.2529], ["H", 0.8333, 0.5, 0.2529], ["H", 0.0, 0.8333, 0.2529], ["H", 0.0, 0.3333, 0.2529], ["Y", 0.7389, 0.7894, 0.6585], ["N", 0.3253, 0.6162, 0.8392], ["N", 0.0385, 0.8805, 0.9088], ["O", 0.4365, 0.2986, 0.665], ["Y", 0.3419, 0.8351, 0.6568], ["O", 0.1274, 0.6698, 0.6753], ["O", 0.6574, 0.8791, 0.822], ["O", 0.8643, 0.1826, 0.9642], ["O", 0.0722, 0.2456, 0.7996], ["O", 0.6626, 0.6582, 0.8494], ["Y", 0.517, 0.2787, 0.8129], ["Ga", 0.0736, 0.8983, 0.6508], ["N", 0.4794, 0.974, 0.7846], ["N", 0.5271, 0.3658, 0.8895], ["Y", 0.3553, 0.8616, 0.834], ["N", 0.4339, 0.7102, 0.9062], ["Ga", 0.5227, 0.3928, 0.7496], ["O", 0.1636, 0.3207, 0.6242], ["Ga", 0.737, 0.3169, 0.7007], ["N", 0.3521, 0.1993, 0.9619], ["O", 0.6906, 0.4204, 0.7297], ["O", 0.8063, 0.0132, 0.7699], ["O", 0.9182, 0.26, 0.8423], ["Ga", 0.584, 0.1467, 0.7616], ["O", 0.5458, 0.6103, 0.677], ["Ga", 0.4871, 0.706, 0.9445], ["O", 0.9794, 0.642, 0.7304], ["O", 0.2718, 0.9013, 0.7203], ["O", 0.8851, 0.7624, 0.7864], ["O", 0.6971, 0.3132, 0.843], ["Ga", 0.8588, 0.2008, 0.7555], ["O", 0.0019, 0.9964, 0.6269], ["Ga", 0.0303, 0.0183, 0.8845], ["O", 0.1045, 0.1152, 0.6893], ["Y", 0.3957, 0.3637, 0.9294], ["Ga", 0.6457, 0.0188, 0.6984], ["O", 0.1784, 0.8494, 0.8084], ["O", 0.8041, 0.006, 0.6843], ["N", 0.4295, 0.1943, 0.764], ["Ga", 0.3547, 0.2625, 0.8656], ["O", 0.0366, 0.2511, 0.739], ["N", 0.7807, 0.5003, 0.6768], ["N", 0.8626, 0.0159, 0.9013], ["Ga", 0.2731, 0.6128, 0.8792], ["O", 0.3932, 0.1129, 0.8475], ["O", 0.3359, 0.6646, 0.6256], ["Y", 0.5094, 0.6046, 0.8169], ["N", 0.3629, 0.3503, 0.8273], ["O", 0.5297, 0.9504, 0.8682], ["N", 0.6494, 0.321, 0.6247], ["Ga", 0.1894, 0.4085, 0.7199], ["O", 0.678, 0.6811, 0.9074], ["Ga", 0.6247, 0.4429, 0.6505], ["O", 0.3272, 0.6756, 0.9661], ["O", 0.9518, 0.5381, 0.8113], ["Y", 0.6542, 0.833, 0.876], ["O", 0.8524, 0.6653, 0.9653], ["Y", 0.9632, 0.749, 0.8291], ["Y", 0.8887, 0.0558, 0.8186], ["Ga", 0.8417, 0.3396, 0.8173], ["O", 0.9876, 0.9661, 0.8451], ["O", 0.7772, 0.2453, 0.9074], ["O", 0.9983, 0.4915, 0.6248], ["O", 0.9451, 0.823, 0.6813], ["Y", 0.8396, 0.8411, 0.9349], ["Y", 0.492, 0.6618, 0.72], ["Ga", 0.609, 0.9082, 0.7848], ["O", 0.2675, 0.0062, 0.6636], ["O", 0.523, 0.4997, 0.6221], ["N", 0.7013, 0.1538, 0.7286], ["N", 0.8798, 0.6072, 0.8695], ["Ga", 0.1602, 0.7036, 0.7144], ["O", 0.2459, 0.6015, 0.7287], ["Ga", 0.8253, 0.6348, 0.7073], ["Y", 0.6568, 0.1387, 0.9452], ["Y", 0.9395, 0.9781, 0.7209], ["O", 0.6802, 0.3335, 0.9646], ["O", 0.6562, 0.8426, 0.623], ["O", 0.1524, 0.8229, 0.6238], ["Y", 0.855, 0.5324, 0.7699], ["O", 0.8282, 0.1651, 0.6245], ["Ga", 0.0405, 0.7239, 0.8935], ["O", 0.6055, 0.1479, 0.6771], ["Ga", 0.9941, 0.6023, 0.956], ["O", 0.1164, 0.4226, 0.8859], ["Ga", 0.9561, 0.513, 0.6615], ["N", 0.7445, 0.7367, 0.7261], ["O", 0.9996, 0.5664, 0.9193], ["Ga", 0.664, 0.1646, 0.6391], ["N", 0.6536, 0.8614, 0.9617], ["Y", 0.1684, 0.3747, 0.8393], ["O", 0.1362, 0.0429, 0.7468], ["O", 0.1721, 0.3391, 0.9607], ["Ga", 0.3944, 0.1528, 0.636], ["Ga", 0.7173, 0.7019, 0.7662], ["O", 0.9036, 0.3364, 0.6807], ["O", 0.5509, 0.7246, 0.77], ["Ga", 0.3924, 0.8663, 0.9012], ["Y", 0.2985, 0.1327, 0.7039], ["O", 0.1845, 0.4042, 0.6812], ["Y", 0.0084, 0.2351, 0.9221], ["N", 0.6236, 0.5045, 0.7826], ["N", 0.2211, 0.7646, 0.8772], ["N", 0.4462, 0.0319, 0.9218], ["Y", 0.3525, 0.4869, 0.6506], ["N", 0.7754, 0.2843, 0.7798], ["O", 0.019, 0.0016, 0.9645], ["N", 0.2047, 0.2028, 0.8949], ["O", 0.1532, 0.8087, 0.9659], ["N", 0.36, 0.4023, 0.7336], ["Y", 0.907, 0.4192, 0.8786], ["Y", 0.2284, 0.9999, 0.9367], ["Y", 0.26, 0.9397, 0.7667], ["Y", 0.2194, 0.2426, 0.7701], ["O", 0.4926, 0.8376, 0.6919], ["O", 0.4997, 0.5356, 0.963], ["Y", 0.0006, 0.2074, 0.6612], ["Ga", 0.6856, 0.5547, 0.8803], ["O", 0.8233, 0.6822, 0.6255], ["Y", 0.5656, 0.1693, 0.8797], ["N", 0.4844, 0.0127, 0.6253]]}, "structure_after_r2scan": {"lattice_angstrom": [[9.228, 5.328, 0.0], [-9.228, 5.328, 0.0], [0.0, 0.0, 46.552]], "sites_fractional": [["Si", 0.9972, 0.4969, 0.5895], ["Si", 0.1594, 0.8272, 0.5905], ["Si", 0.9972, 0.9929, 0.5909], ["Si", 0.1659, 0.3318, 0.5889], ["Si", 0.3331, 0.6655, 0.5896], ["Si", 0.3325, 0.1645, 0.5807], ["Si", 0.502, 0.4985, 0.5873], ["Si", 0.6631, 0.8315, 0.5889], ["Si", 0.5019, 0.0004, 0.5901], ["Si", 0.665, 0.3291, 0.5897], ["Si", 0.8261, 0.6628, 0.591], ["Si", 0.8359, 0.1631, 0.5875], ["C", 0.1655, 0.665, 0.5762], ["C", 0.3302, 0.9953, 0.5759], ["C", 0.1629, 0.1622, 0.5757], ["C", 0.333, 0.4982, 0.5756], ["C", 0.4974, 0.8327, 0.5754], ["C", 0.5003, 0.3309, 0.5741], ["C", 0.665, 0.6657, 0.5747], ["C", 0.835, 0.9964, 0.5754], ["C", 0.6681, 0.1651, 0.5752], ["C", 0.8302, 0.4981, 0.5762], ["C", 0.9961, 0.8291, 0.5765], ["C", 0.0008, 0.3321, 0.575], ["Si", 0.1661, 0.6663, 0.5353], ["Si", 0.3328, 0.9984, 0.5342], ["Si", 0.1651, 0.1654, 0.5341], ["Si", 0.3332, 0.5005, 0.5349], ["Si", 0.4997, 0.8333, 0.5351], ["Si", 0.5009, 0.3334, 0.5335], ["Si", 0.6667, 0.667, 0.5348], ["Si", 0.8337, 0.9985, 0.5349], ["Si", 0.6675, 0.1665, 0.5349], ["Si", 0.833, 0.4998, 0.5354], ["Si", 0.9983, 0.8318, 0.5355], ["Si", 0.0003, 0.3337, 0.5347], ["C", 0.1667, 0.5, 0.5212], ["C", 0.3333, 0.8333, 0.5212], ["C", 0.1667, 1.0, 0.5212], ["C", 0.3333, 0.3333, 0.5212], ["C", 0.5, 0.6667, 0.5212], ["C", 0.5, 0.1667, 0.5212], ["C", 0.6667, 0.5, 0.5212], ["C", 0.8333, 0.8333, 0.5212], ["C", 0.6667, 1.0, 0.5212], ["C", 0.8333, 0.3333, 0.5212], ["C", 0.0, 0.6667, 0.5212], ["C", 0.0, 0.1667, 0.5212], ["Si", 0.1667, 0.5, 0.4805], ["Si", 0.3333, 0.8333, 0.4805], ["Si", 0.1667, 1.0, 0.4805], ["Si", 0.3333, 0.3333, 0.4805], ["Si", 0.5, 0.6667, 0.4805], ["Si", 0.5, 0.1667, 0.4805], ["Si", 0.6667, 0.5, 0.4805], ["Si", 0.8333, 0.8333, 0.4805], ["Si", 0.6667, 1.0, 0.4805], ["Si", 0.8333, 0.3333, 0.4805], ["Si", 0.0, 0.6667, 0.4805], ["Si", 0.0, 0.1667, 0.4805], ["C", 0.1667, 0.6667, 0.467], ["C", 0.3333, 0.0, 0.467], ["C", 0.1667, 0.1667, 0.467], ["C", 0.3333, 0.5, 0.467], ["C", 0.5, 0.8333, 0.467], ["C", 0.5, 0.3333, 0.467], ["C", 0.6667, 0.6667, 0.467], ["C", 0.8333, 0.0, 0.467], ["C", 0.6667, 0.1667, 0.467], ["C", 0.8333, 0.5, 0.467], ["C", 0.0, 0.8333, 0.467], ["C", 0.0, 0.3333, 0.467], ["Si", 0.1667, 0.6667, 0.4264], ["Si", 0.3333, 0.0, 0.4264], ["Si", 0.1667, 0.1667, 0.4264], ["Si", 0.3333, 0.5, 0.4264], ["Si", 0.5, 0.8333, 0.4264], ["Si", 0.5, 0.3333, 0.4264], ["Si", 0.6667, 0.6667, 0.4264], ["Si", 0.8333, 0.0, 0.4264], ["Si", 0.6667, 0.1667, 0.4264], ["Si", 0.8333, 0.5, 0.4264], ["Si", 0.0, 0.8333, 0.4264], ["Si", 0.0, 0.3333, 0.4264], ["C", 1.0, 0.5, 0.413], ["C", 0.1667, 0.8333, 0.413], ["C", 0.0, 0.0, 0.413], ["C", 0.1667, 0.3333, 0.413], ["C", 0.3333, 0.6667, 0.413], ["C", 0.3333, 0.1667, 0.413], ["C", 0.5, 0.5, 0.413], ["C", 0.6667, 0.8333, 0.413], ["C", 0.5, 1.0, 0.413], ["C", 0.6667, 0.3333, 0.413], ["C", 0.8333, 0.6667, 0.413], ["C", 0.8333, 0.1667, 0.413], ["Si", 1.0, 0.5, 0.3723], ["Si", 0.1667, 0.8333, 0.3723], ["Si", 0.0, 0.0, 0.3723], ["Si", 0.1667, 0.3333, 0.3723], ["Si", 0.3333, 0.6667, 0.3723], ["Si", 0.3333, 0.1667, 0.3723], ["Si", 0.5, 0.5, 0.3723], ["Si", 0.6667, 0.8333, 0.3723], ["Si", 0.5, 1.0, 0.3723], ["Si", 0.6667, 0.3333, 0.3723], ["Si", 0.8333, 0.6667, 0.3723], ["Si", 0.8333, 0.1667, 0.3723], ["C", 0.1667, 0.6667, 0.3588], ["C", 0.3333, 0.0, 0.3588], ["C", 0.1667, 0.1667, 0.3588], ["C", 0.3333, 0.5, 0.3588], ["C", 0.5, 0.8333, 0.3588], ["C", 0.5, 0.3333, 0.3588], ["C", 0.6667, 0.6667, 0.3588], ["C", 0.8333, 0.0, 0.3588], ["C", 0.6667, 0.1667, 0.3588], ["C", 0.8333, 0.5, 0.3588], ["C", 0.0, 0.8333, 0.3588], ["C", 0.0, 0.3333, 0.3588], ["H", 0.1667, 0.6667, 0.3358], ["H", 0.3333, 0.0, 0.3358], ["H", 0.1667, 0.1667, 0.3358], ["H", 0.3333, 0.5, 0.3358], ["H", 0.5, 0.8333, 0.3358], ["H", 0.5, 0.3333, 0.3358], ["H", 0.6667, 0.6667, 0.3358], ["H", 0.8333, 0.0, 0.3358], ["H", 0.6667, 0.1667, 0.3358], ["H", 0.8333, 0.5, 0.3358], ["H", 0.0, 0.8333, 0.3358], ["H", 0.0, 0.3333, 0.3358], ["Si", 0.9998, 0.5031, 0.0014], ["Si", 0.1633, 0.8311, 0.0], ["Si", 0.0029, 0.0038, 0.998], ["Si", 0.1674, 0.3359, 0.9977], ["Si", 0.3256, 0.6661, 0.0011], ["Si", 0.3345, 0.1773, 0.9962], ["Si", 0.498, 0.5083, 0.9991], ["Si", 0.6654, 0.8411, 0.9977], ["Si", 0.496, 0.9978, 0.0077], ["Si", 0.664, 0.3379, 0.9982], ["Si", 0.8342, 0.6656, 0.0008], ["Si", 0.8453, 0.1701, 0.9995], ["C", 0.1652, 0.6697, 0.0153], ["C", 0.331, 0.004, 0.0121], ["C", 0.1673, 0.1696, 0.0124], ["C", 0.3312, 0.5017, 0.0135], ["C", 0.4973, 0.8325, 0.0144], ["C", 0.5005, 0.3396, 0.0122], ["C", 0.6677, 0.6723, 0.0123], ["C", 0.8349, 0.0014, 0.0129], ["C", 0.6683, 0.1682, 0.0109], ["C", 0.8287, 0.497, 0.0143], ["C", 0.0001, 0.8359, 0.0133], ["C", 0.0028, 0.337, 0.0135], ["Si", 0.1658, 0.6665, 0.0547], ["Si", 0.3317, 0.0002, 0.0542], ["Si", 0.167, 0.1676, 0.053], ["Si", 0.3325, 0.4991, 0.0537], ["Si", 0.4997, 0.8321, 0.0549], ["Si", 0.5001, 0.3354, 0.0531], ["Si", 0.6675, 0.6681, 0.0532], ["Si", 0.8343, 0.9997, 0.0534], ["Si", 0.6677, 0.1674, 0.0542], ["Si", 0.8319, 0.4992, 0.0541], ["Si", 0.9999, 0.8339, 0.0537], ["Si", 0.0015, 0.334, 0.0538], ["C", 0.1667, 0.5, 0.0675], ["C", 0.3333, 0.8333, 0.0675], ["C", 0.1667, 1.0, 0.0675], ["C", 0.3333, 0.3333, 0.0675], ["C", 0.5, 0.6667, 0.0675], ["C", 0.5, 0.1667, 0.0675], ["C", 0.6667, 0.5, 0.0675], ["C", 0.8333, 0.8333, 0.0675], ["C", 0.6667, 1.0, 0.0675], ["C", 0.8333, 0.3333, 0.0675], ["C", 0.0, 0.6667, 0.0675], ["C", 0.0, 0.1667, 0.0675], ["Si", 0.1667, 0.5, 0.1082], ["Si", 0.3333, 0.8333, 0.1082], ["Si", 0.1667, 1.0, 0.1082], ["Si", 0.3333, 0.3333, 0.1082], ["Si", 0.5, 0.6667, 0.1082], ["Si", 0.5, 0.1667, 0.1082], ["Si", 0.6667, 0.5, 0.1082], ["Si", 0.8333, 0.8333, 0.1082], ["Si", 0.6667, 1.0, 0.1082], ["Si", 0.8333, 0.3333, 0.1082], ["Si", 0.0, 0.6667, 0.1082], ["Si", 0.0, 0.1667, 0.1082], ["C", 0.1667, 0.6667, 0.1217], ["C", 0.3333, 0.0, 0.1217], ["C", 0.1667, 0.1667, 0.1217], ["C", 0.3333, 0.5, 0.1217], ["C", 0.5, 0.8333, 0.1217], ["C", 0.5, 0.3333, 0.1217], ["C", 0.6667, 0.6667, 0.1217], ["C", 0.8333, 0.0, 0.1217], ["C", 0.6667, 0.1667, 0.1217], ["C", 0.8333, 0.5, 0.1217], ["C", 0.0, 0.8333, 0.1217], ["C", 0.0, 0.3333, 0.1217], ["Si", 0.1667, 0.6667, 0.1623], ["Si", 0.3333, 0.0, 0.1623], ["Si", 0.1667, 0.1667, 0.1623], ["Si", 0.3333, 0.5, 0.1623], ["Si", 0.5, 0.8333, 0.1623], ["Si", 0.5, 0.3333, 0.1623], ["Si", 0.6667, 0.6667, 0.1623], ["Si", 0.8333, 0.0, 0.1623], ["Si", 0.6667, 0.1667, 0.1623], ["Si", 0.8333, 0.5, 0.1623], ["Si", 0.0, 0.8333, 0.1623], ["Si", 0.0, 0.3333, 0.1623], ["C", 1.0, 0.5, 0.1757], ["C", 0.1667, 0.8333, 0.1757], ["C", 0.0, 0.0, 0.1757], ["C", 0.1667, 0.3333, 0.1757], ["C", 0.3333, 0.6667, 0.1757], ["C", 0.3333, 0.1667, 0.1757], ["C", 0.5, 0.5, 0.1757], ["C", 0.6667, 0.8333, 0.1757], ["C", 0.5, 1.0, 0.1757], ["C", 0.6667, 0.3333, 0.1757], ["C", 0.8333, 0.6667, 0.1757], ["C", 0.8333, 0.1667, 0.1757], ["Si", 1.0, 0.5, 0.2163], ["Si", 0.1667, 0.8333, 0.2163], ["Si", 0.0, 0.0, 0.2163], ["Si", 0.1667, 0.3333, 0.2163], ["Si", 0.3333, 0.6667, 0.2163], ["Si", 0.3333, 0.1667, 0.2163], ["Si", 0.5, 0.5, 0.2163], ["Si", 0.6667, 0.8333, 0.2163], ["Si", 0.5, 1.0, 0.2163], ["Si", 0.6667, 0.3333, 0.2163], ["Si", 0.8333, 0.6667, 0.2163], ["Si", 0.8333, 0.1667, 0.2163], ["C", 0.1667, 0.6667, 0.2299], ["C", 0.3333, 0.0, 0.2299], ["C", 0.1667, 0.1667, 0.2299], ["C", 0.3333, 0.5, 0.2299], ["C", 0.5, 0.8333, 0.2299], ["C", 0.5, 0.3333, 0.2299], ["C", 0.6667, 0.6667, 0.2299], ["C", 0.8333, 0.0, 0.2299], ["C", 0.6667, 0.1667, 0.2299], ["C", 0.8333, 0.5, 0.2299], ["C", 0.0, 0.8333, 0.2299], ["C", 0.0, 0.3333, 0.2299], ["H", 0.1667, 0.6667, 0.2529], ["H", 0.3333, 0.0, 0.2529], ["H", 0.1667, 0.1667, 0.2529], ["H", 0.3333, 0.5, 0.2529], ["H", 0.5, 0.8333, 0.2529], ["H", 0.5, 0.3333, 0.2529], ["H", 0.6667, 0.6667, 0.2529], ["H", 0.8333, 0.0, 0.2529], ["H", 0.6667, 0.1667, 0.2529], ["H", 0.8333, 0.5, 0.2529], ["H", 0.0, 0.8333, 0.2529], ["H", 0.0, 0.3333, 0.2529], ["Y", 0.7476, 0.785, 0.658], ["N", 0.346, 0.5914, 0.8445], ["N", 0.009, 0.8857, 0.9064], ["O", 0.4435, 0.2899, 0.6671], ["Y", 0.345, 0.8237, 0.657], ["O", 0.1403, 0.6382, 0.6747], ["O", 0.6568, 0.8484, 0.8213], ["O", 0.8603, 0.1779, 0.9647], ["O", 0.0778, 0.2236, 0.801], ["O", 0.6566, 0.618, 0.8475], ["Y", 0.5409, 0.2578, 0.8101], ["Ga", 0.0965, 0.9258, 0.6551], ["N", 0.485, 0.943, 0.7827], ["N", 0.5436, 0.3349, 0.887], ["Y", 0.3682, 0.8403, 0.8336], ["N", 0.4318, 0.6953, 0.9078], ["Ga", 0.531, 0.3674, 0.7498], ["O", 0.17, 0.3205, 0.6237], ["Ga", 0.7358, 0.2994, 0.7003], ["N", 0.3399, 0.1865, 0.9604], ["O", 0.695, 0.3932, 0.7297], ["O", 0.8133, 0.9872, 0.7689], ["O", 0.9304, 0.2381, 0.8447], ["Ga", 0.5899, 0.1159, 0.7603], ["O", 0.5625, 0.5841, 0.6744], ["Ga", 0.4725, 0.6902, 0.9462], ["O", 0.9897, 0.6134, 0.7282], ["O", 0.2828, 0.8748, 0.7196], ["O", 0.9066, 0.7327, 0.7817], ["O", 0.7164, 0.2966, 0.8419], ["Ga", 0.8649, 0.176, 0.755], ["O", 0.0056, 0.9956, 0.6271], ["Ga", 0.0611, 0.0137, 0.8739], ["O", 0.1105, 0.0803, 0.685], ["Y", 0.4955, 0.3751, 0.932], ["Ga", 0.6488, 0.9983, 0.6974], ["O", 0.1939, 0.8248, 0.8079], ["O", 0.8139, 0.9958, 0.6837], ["N", 0.4382, 0.1667, 0.7619], ["Ga", 0.3805, 0.2398, 0.8612], ["O", 0.0427, 0.2259, 0.7382], ["N", 0.7884, 0.4853, 0.6772], ["N", 0.9057, 0.9461, 0.9008], ["Ga", 0.2675, 0.5932, 0.8821], ["O", 0.4163, 0.0868, 0.8443], ["O", 0.3363, 0.6606, 0.625], ["Y", 0.506, 0.5683, 0.8146], ["N", 0.3736, 0.3192, 0.8223], ["O", 0.5379, 0.9206, 0.869], ["N", 0.6454, 0.3136, 0.6265], ["Ga", 0.2013, 0.3837, 0.7207], ["O", 0.6643, 0.6217, 0.9089], ["Ga", 0.6273, 0.4517, 0.6526], ["O", 0.3174, 0.6711, 0.9668], ["O", 0.9712, 0.5151, 0.8081], ["Y", 0.6202, 0.7652, 0.8743], ["O", 0.8507, 0.652, 0.9659], ["Y", 0.9761, 0.7192, 0.8253], ["Y", 0.8863, 0.0348, 0.8181], ["Ga", 0.8648, 0.322, 0.8174], ["O", 0.993, 0.9351, 0.8385], ["O", 0.7864, 0.2068, 0.9081], ["O", 0.9971, 0.4873, 0.6236], ["O", 0.9509, 0.8056, 0.6807], ["Y", 0.816, 0.8011, 0.9373], ["Y", 0.5058, 0.6364, 0.7195], ["Ga", 0.614, 0.877, 0.7837], ["O", 0.2904, 0.9994, 0.6662], ["O", 0.5071, 0.4819, 0.6218], ["N", 0.711, 0.1338, 0.727], ["N", 0.8892, 0.5861, 0.8665], ["Ga", 0.1737, 0.678, 0.7138], ["O", 0.262, 0.5784, 0.7279], ["Ga", 0.8465, 0.6297, 0.7057], ["Y", 0.6523, 0.1219, 0.9452], ["Y", 0.9467, 0.9606, 0.7211], ["O", 0.6562, 0.331, 0.9624], ["O", 0.658, 0.8347, 0.6231], ["O", 0.1576, 0.8308, 0.6255], ["Y", 0.8648, 0.5017, 0.7677], ["O", 0.8428, 0.1574, 0.6227], ["Ga", 0.0295, 0.7172, 0.8917], ["O", 0.5931, 0.1317, 0.6772], ["Ga", 0.0054, 0.6015, 0.9564], ["O", 0.1179, 0.4035, 0.8907], ["Ga", 0.9585, 0.5013, 0.6605], ["N", 0.7561, 0.7195, 0.7251], ["O", 0.9823, 0.567, 0.9193], ["Ga", 0.7088, 0.1851, 0.6416], ["N", 0.6485, 0.8517, 0.9612], ["Y", 0.1807, 0.338, 0.8447], ["O", 0.1479, 0.0274, 0.7454], ["O", 0.1582, 0.3345, 0.9632], ["Ga", 0.4568, 0.1473, 0.6466], ["Ga", 0.7304, 0.6765, 0.765], ["O", 0.8763, 0.2971, 0.672], ["O", 0.5597, 0.6953, 0.7683], ["Ga", 0.3943, 0.8528, 0.9016], ["Y", 0.3109, 0.1245, 0.7072], ["O", 0.1821, 0.3751, 0.6818], ["Y", 0.022, 0.2022, 0.9292], ["N", 0.6384, 0.4822, 0.7818], ["N", 0.2182, 0.7542, 0.879], ["N", 0.4493, 0.0266, 0.9202], ["Y", 0.3494, 0.4865, 0.6508], ["N", 0.7804, 0.2523, 0.7805], ["O", 0.0015, 0.0027, 0.9627], ["N", 0.2107, 0.195, 0.8817], ["O", 0.152, 0.8139, 0.9647], ["N", 0.3682, 0.3735, 0.733], ["Y", 0.9168, 0.3983, 0.8814], ["Y", 0.229, 0.9982, 0.9334], ["Y", 0.2647, 0.9127, 0.766], ["Y", 0.2304, 0.2198, 0.7738], ["O", 0.5061, 0.8123, 0.689], ["O", 0.4957, 0.5292, 0.9638], ["Y", 0.0081, 0.1872, 0.6596], ["Ga", 0.6958, 0.5223, 0.8765], ["O", 0.8086, 0.6621, 0.6256], ["Y", 0.5861, 0.1422, 0.8769], ["N", 0.5045, 0.0151, 0.6266]]}, "definitions": "The barrier for holes is the channel's valence edge less the insulator's, and that for electrons is the insulator's conduction edge less the channel's. By our own rule, the glass's valence edge passes over one filled level for every 20 anions, which in oxides usually puts it 0.2 to 0.7 eV under the highest, and with nitrogen can put it further. Its conduction edge passes over up to as many empty levels that are spread over fewer than ten atoms.", "run_times": ["r²SCAN and HSE06 on the channel's crystal (8 atoms): 8 s on 16 vCPUs (Intel Xeon).", "melt, quench and vibrations of the glass with PET-MAD, 6 runs (115 atoms): 844 to 1,939 s each on 4 vCPUs (AMD EPYC, Intel Xeon).", "r²SCAN relaxation of the glass in the DFT code, 6 runs (115 atoms): 233 to 443 s each on 16 vCPUs (Intel Xeon).", "levels of the glass in the DFT code, once with HSE06 and twice with dielectric-dependent PBE0, 6 runs (115 atoms): 599 to 1,135 s each on 16 vCPUs (Intel Xeon).", "melt and quench of the insulator on the channel with PET-MAD, 10 runs (289 atoms): 1,073 to 1,561 s each on 16 vCPUs (AMD EPYC).", "r²SCAN relaxation of the stack in the DFT code, 10 runs (385 atoms): 336 to 670 s each on 16 vCPUs (Intel Xeon)."]}